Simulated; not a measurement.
{"material": "amorphous Ge₄₀Te₆₀", "family": "selector and phase-change alloys", "design": {"base": "Ge", "second": "Te", "second_percent": 60, "third": null, "third_percent": 0, "fourth": null, "fourth_percent": 0}, "nominal_atomic_percent": {"Ge": 40.0, "Te": 60.0}, "method": "One cell of this glass, which learned potentials quenched from the melt and DFT then relaxed. One cell's values scatter about the glass's. The melts were cooled under a load, which was chosen to bring six trial glasses near their measured densities. So fast a quench leaves more disorder than a real glass has, and the composition may really crystallise or unmix. VASP then calculated the cells in r²SCAN+rVV10 at one k-point, without spin. A cell counts as relaxed if no force is over 0.15 eV/Å. A learned potential proposes how the ions follow a strain or a field, and directions in which it slides are pinned. That can leave one cell's modulus a fifth too high. The moduli are Voigt's averages, an upper bound. Neighbours are counted within 0.4 Å of the sum of their covalent radii but not across four-membered rings, and their means are over the atoms. The mean bond length averages each kind of bond's median. The formation energy is from the elements' crystals and molecules, whose runs had their own cutoff and k-meshes, with no correction. The electrons' responses are plain r²SCAN's. The spectrum is of independent electrons on a finer mesh, with the empty bands raised by HSE06's shift. Tauc's line is fitted where α is 100,000 to 400,000 per cm. The index is at 1550 nm, from that spectrum alone. The index leaves out the defects' absorption, below the Tauc gap or under 0.25 eV in r²SCAN. A nearly gapless cell's index can be a fifth from the others'.", "check_against_measurements": {"summary": "Against measurements on chalcogenide films and glasses, this method's mean error, and its root-mean-square error in a change, were: density 3% low and 4% (32 cases, and 1 with no value); Young's modulus 14% low and 20% (32 cases); index 7% high and 11% (18 cases); dielectric constant κ 4% high and 24% (8 cases, and 2 with no value); Tauc gap 22% low and 29% (27 cases). Over amorphous materials of all sorts, they were 1% high and 2% for 50 bond lengths, and 1% high and 13% for 53 coordination numbers. Between like materials the Tauc gap did no better than predicting no change. There were too few cases to judge dielectric constant κ. No formation energy or thermal conductivity was compared.", "properties": {"density": {"bar": "met", "least_change_taken_as_resolved": "10%"}, "Young's modulus": {"bar": "missed, with an error in a change of 20%, against a bar of 13% and 44% for predicting no change", "least_change_taken_as_resolved": "22%"}, "refractive index": {"bar": "missed, with an error in a change of 11%, against a bar of 3.5% and 22% for predicting no change", "least_change_taken_as_resolved": "13%"}, "mean bond length": {"bar": "missed, with an error in a change of 2.7% among films, against a bar of 2% and 22% for predicting no change", "least_change_taken_as_resolved": "4%"}, "mean coordination number": {"bar": "missed, with an error in a change of 13% (15% among films), against a bar of 10% and 69% for predicting no change", "least_change_taken_as_resolved": "17%"}}, "failed": {"Tauc gap, between like materials": "an error in a change of 29%, against a bar of 9% and 24% for predicting no change"}}, "atoms_in_the_cell": {"Ge": 40, "Te": 60}, "density_g_per_cm3": 5.515, "youngs_modulus_gpa": 25.718, "mean_coordination": 2.8, "mean_bond_length_angstrom": 2.712, "formation_energy_ev_per_atom": 0.064, "refractive_index": 4.846, "bulk_modulus_gpa": 20.578, "shear_modulus_gpa": 9.955, "hse06_gap_between_levels_at_gamma_ev": 0.317, "failures": ["It gave no response to a field. Its gap in r²SCAN is under 0.25 eV, which is too narrow for a finite field."], "structure_from_the_learned_potential": {"cubic_cell_side_angstrom": 14.674, "positions_angstrom": {"Ge": [[1.217, 5.238, 3.162], [13.391, 5.91, 8.206], [10.924, 11.384, 13.787], [10.635, 0.144, 4.839], [12.145, 5.65, 4.484], [0.8, 12.431, 8.805], [6.03, 12.269, 11.607], [10.777, 6.722, 13.255], [9.983, 7.653, 6.866], [9.051, 11.095, 10.234], [8.932, 5.49, 9.802], [8.112, 8.074, 0.881], [7.301, 12.946, 4.375], [6.237, 0.437, 1.638], [7.969, 3.196, 5.264], [12.837, 9.465, 5.613], [4.892, 13.21, 4.714], [4.691, 8.267, 9.935], [1.191, 8.983, 13.107], [13.005, 6.011, 12.112], [8.885, 1.075, 11.074], [7.43, 8.308, 11.633], [4.671, 2.688, 13.352], [12.598, 12.366, 2.635], [12.068, 2.508, 2.921], [7.111, 8.972, 4.829], [3.367, 12.496, 8.838], [1.661, 6.285, 9.968], [2.607, 12.73, 12.749], [14.238, 13.38, 5.766], [0.704, 3.442, 14.116], [3.008, 5.667, 12.031], [14.16, 14.669, 13.797], [6.325, 4.17, 2.268], [11.74, 14.139, 11.086], [5.311, 4.851, 7.696], [3.638, 7.755, 1.185], [14.552, 2.037, 3.196], [2.746, 1.389, 6.25], [12.051, 8.793, 1.823]], "Te": [[7.427, 3.187, 7.94], [8.177, 0.37, 5.726], [13.532, 5.923, 2.175], [11.279, 9.572, 7.938], [10.068, 3.975, 11.799], [0.501, 0.34, 7.6], [5.835, 9.241, 1.67], [10.657, 7.945, 4.31], [10.331, 10.92, 1.951], [13.994, 7.662, 10.219], [3.028, 7.035, 3.757], [7.477, 6.458, 13.579], [3.772, 8.264, 12.467], [10.045, 7.858, 10.89], [2.077, 10.112, 0.773], [6.325, 2.937, 11.395], [14.269, 0.153, 11.218], [7.762, 13.5, 9.903], [11.701, 12.648, 5.829], [2.241, 2.569, 12.186], [3.549, 11.213, 3.897], [0.811, 11.186, 11.68], [3.46, 2.815, 8.494], [8.061, 2.326, 1.686], [5.553, 5.51, 10.427], [13.412, 12.334, 14.645], [8.379, 11.202, 5.874], [14.194, 9.948, 2.97], [4.554, 4.756, 0.353], [1.902, 14.382, 0.007], [7.978, 6.167, 2.842], [13.055, 2.269, 14.442], [3.669, 14.215, 10.829], [1.957, 3.001, 1.735], [14.234, 7.159, 6.022], [4.052, 0.345, 3.088], [12.448, 9.016, 13.822], [4.693, 14.156, 7.165], [5.507, 0.241, 13.828], [0.773, 4.13, 8.695], [5.384, 3.64, 4.632], [12.675, 3.74, 10.816], [2.698, 7.838, 8.183], [5.398, 10.784, 9.325], [10.903, 0.2, 2.245], [11.687, 11.568, 10.815], [0.602, 11.072, 6.441], [11.836, 2.251, 5.611], [10.801, 0.819, 9.125], [8.076, 10.69, 12.815], [0.526, 14.128, 3.447], [7.422, 7.573, 7.227], [7.539, 12.878, 1.803], [10.815, 5.312, 7.781], [10.395, 4.675, 2.173], [4.574, 9.443, 5.712], [4.407, 11.399, 14.106], [10.284, 14.664, 13.174], [0.659, 3.613, 5.185], [0.58, 6.032, 13.68]]}}, "structure_relaxed_by_dft": {"cubic_cell_side_angstrom": 14.705, "positions_angstrom": {"Ge": [[1.285, 5.291, 3.155], [13.379, 6.218, 8.232], [10.967, 11.529, 13.727], [10.558, 0.144, 4.778], [12.257, 5.685, 4.496], [1.156, 12.679, 8.938], [6.218, 12.212, 11.611], [10.723, 6.656, 13.422], [9.924, 7.655, 6.945], [9.233, 11.024, 10.164], [8.679, 5.479, 9.722], [8.245, 8.142, 1.323], [7.219, 12.78, 4.198], [6.32, 0.53, 1.603], [7.894, 2.958, 5.383], [12.736, 9.529, 5.585], [4.826, 13.208, 4.616], [4.826, 8.141, 9.785], [1.323, 8.958, 12.947], [12.937, 5.997, 12.168], [8.888, 1.122, 10.95], [7.385, 8.229, 11.901], [4.657, 2.727, 13.414], [12.607, 12.414, 2.626], [12.102, 2.507, 2.946], [6.688, 8.769, 4.717], [3.732, 12.446, 8.718], [1.615, 6.262, 9.943], [2.716, 12.78, 12.599], [14.288, 13.454, 5.9], [0.747, 3.38, 14.108], [3.004, 5.629, 11.991], [14.256, 14.618, 13.763], [6.296, 4.297, 2.53], [11.784, 14.202, 11.042], [5.395, 4.745, 7.772], [3.859, 7.871, 1.349], [14.613, 2.047, 3.063], [2.799, 1.562, 6.204], [11.948, 8.864, 1.786]], "Te": [[7.487, 3.027, 8.081], [8.117, 0.075, 5.758], [13.644, 6.169, 2.209], [11.129, 9.704, 7.934], [9.855, 3.88, 11.814], [0.569, 0.495, 7.611], [5.952, 9.481, 2.055], [10.644, 7.893, 4.345], [10.308, 11.02, 1.833], [14.052, 7.741, 10.372], [3.076, 7.09, 3.861], [7.488, 6.536, 14.038], [3.85, 8.215, 12.335], [9.929, 7.698, 11.029], [2.205, 10.133, 0.625], [6.372, 2.874, 11.519], [14.322, 0.191, 11.177], [7.871, 13.423, 9.833], [11.748, 12.788, 5.85], [2.301, 2.499, 12.174], [3.103, 11.375, 4.107], [0.964, 11.205, 11.467], [3.371, 2.891, 8.506], [8.084, 2.52, 1.789], [5.731, 5.504, 10.557], [13.495, 12.294, 14.647], [8.352, 10.858, 5.44], [14.109, 9.959, 2.994], [4.545, 4.831, 0.477], [1.978, 14.308, 14.618], [7.989, 6.198, 3.319], [13.124, 2.182, 14.451], [3.802, 14.245, 10.706], [2.088, 3.091, 1.699], [14.264, 7.319, 6.014], [4.072, 0.299, 2.92], [12.3, 9.02, 13.768], [4.798, 14.29, 7.034], [5.631, 0.311, 13.811], [0.433, 4.286, 8.635], [5.262, 3.463, 4.809], [12.448, 3.774, 10.782], [2.748, 7.771, 8.133], [5.729, 10.686, 9.349], [10.906, 0.276, 2.163], [11.823, 11.614, 10.823], [0.28, 11.107, 6.886], [11.577, 2.381, 5.559], [10.876, 0.838, 9.055], [8.187, 10.694, 12.809], [0.544, 14.155, 3.533], [7.416, 7.359, 7.485], [7.661, 13.006, 1.651], [10.903, 5.35, 7.855], [10.625, 4.584, 2.114], [4.335, 9.624, 5.827], [4.454, 11.41, 14.005], [10.307, 0.074, 13.11], [0.588, 3.63, 5.121], [0.611, 5.984, 13.68]]}}, "run_times": ["melt and quench on a learned NEP in LAMMPS, and an anneal on PET-MAD-S 1.6, 6 runs (100 atoms): 1,169 to 1,546 s each on 4 vCPUs (AMD EPYC).", "r²SCAN+rVV10 relaxation in VASP, 6 runs (100 atoms): 440 to 2,478 s each on 16 vCPUs (AMD EPYC, Intel Xeon).", "r²SCAN response to a field in VASP, with no result, 3 runs: 59 to 77 s each on 16 vCPUs (Intel Xeon).", "r²SCAN+rVV10 elastic constants in VASP, 6 runs (100 atoms): 859 to 1,202 s each on 16 vCPUs (Intel Xeon).", "HSE06 levels in VASP, 4 runs (100 atoms): 180 to 220 s each on 16 vCPUs (AMD EPYC, Intel Xeon).", "r²SCAN optical spectrum in VASP, 4 runs (100 atoms): 360 to 454 s each on 16 vCPUs (Intel Xeon).", "r²SCAN response to a field in VASP (100 atoms): 2,493 s on 16 vCPUs (Intel Xeon).", "r²SCAN+rVV10 force constants in VASP (100 atoms): 424 s on 16 vCPUs (Intel Xeon)."]}